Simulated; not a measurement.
{"formula": "VFe14Si", "space_group": "Cmmm", "property": "magnetic ground state among collinear orders", "method": {"name": "r²SCAN", "program": "dft", "known_error": "On metals of V to Ni other than oxides and halides in our tests, it told rightly whether a magnet has a net moment or is an antiferromagnet in 82 of 96, made strong magnets' net moments 14% too large on average, and gave moments to 13 of 22 that have no magnetic order. Its competing phases and elements may have used any of our builds. Put on one zero, their energies agreed within 0.13 meV per atom in nine of ten, but about one magnetic run in fifty ended in another state."}, "notes": ["The moments are spins alone, and a site's is that within a sphere whose radius is about 0.4 of its atom's shortest bond.", "A label such as Fe1 counts that element's sites, in the structure's order.", "Moments that are too large can reverse the polarisation's sign, as they do in iron.", "r²SCAN puts the magnetic metals Cr, Fe and Co too low in energy beside many of their compounds, so one that has been made can seem unstable, most of all where that element is among its competing phases.", "In our tests r²SCAN made most magnetic metals' net moments too large, a few by over half. A weak moment can be several times too large, and even a large one may not be real."], "caution": "Some of these results are doubtful; see the notes after them.", "structure": {"cell": {"a": 5.765, "b": 8.061, "c": 8.065}, "sites": [["V", "2a", 0, 0, 0], ["Fe", "2c", 0.5, 0, 0.5], ["Fe", "2d", 0, 0, 0.5], ["Fe", "4e", 0.25, 0.25, 0], ["Fe", "4f", 0.25, 0.25, 0.5], ["Fe", "8n", 0, 0.2534, 0.248], ["Fe", "8o", 0.2489, 0, 0.2518], ["Si", "2b", 0.5, 0, 0]], "relaxed_in": "r²SCAN", "starting_structure": "a calculated one from the Alexandria database"}, "values": {"magnetic_order": "ferrimagnetic", "kind_of_order_is_decided_in_this_method": true, "net_moment_μB_per_formula_unit": 33.44, "magnetisation_T": 2.08, "site_moments_μB": {"V": -1.67, "Fe1": 2.8, "Fe2": 2.69, "Fe3": 2.48, "Fe4": 2.77, "Fe5": 2.72, "Fe6": 2.62, "Si": -0.09}, "spin_polarisation_at_fermi_level_percent": -37, "list_of_orders": [{"order": "the ground state's order (spins opposed in none of the Fe5–Fe6 pairs at 2.46 Å, none of the Fe2–Fe6 pairs at 2.46 Å, none of the Fe3–Fe5 pairs at 2.47 Å, none of the Fe1–Fe6 pairs at 2.47 Å and all of the Fe3–V pairs at 2.48 Å)", "energy_meV_per_magnetic_atom": 0}, {"order": "spins opposed in none of the Fe5–Fe6 pairs at 2.46 Å, none of the Fe2–Fe6 pairs at 2.46 Å, half of the Fe3–Fe5 pairs at 2.47 Å, none of the Fe1–Fe6 pairs at 2.47 Å and half of the Fe3–V pairs at 2.48 Å", "energy_meV_per_magnetic_atom": 63}, {"order": "spins opposed in none of the Fe5–Fe6 pairs at 2.46 Å, all of the Fe2–Fe6 pairs at 2.46 Å, none of the Fe3–Fe5 pairs at 2.47 Å, none of the Fe1–Fe6 pairs at 2.47 Å and all of the Fe3–V pairs at 2.48 Å", "energy_meV_per_magnetic_atom": 93}, {"order": "spins opposed in all of the Fe5–Fe6 pairs at 2.46 Å, none of the Fe2–Fe6 pairs at 2.46 Å, none of the Fe3–Fe5 pairs at 2.47 Å and none of the Fe1–Fe6 pairs at 2.47 Å (0.1 μB on V)", "energy_meV_per_magnetic_atom": 314}]}, "ground_state": {"method": "r²SCAN", "program": "dft", "energy_above_hull_meV_per_atom": 13}, "notes_on_the_results": {"notes": ["By their coarse meshes of k-points, the list's energies can be several meV off.", "The polarisation is averaged over about 0.1 eV, and is negative since it favours the minority spin.", "Spins are parallel out to 2.46 Å, and opposed in all of the Fe3–V pairs at 2.48 Å and in all of the Fe6–V pairs at 2.49 Å.", "This is the lowest state found from 88 collinear starts. The list's distances and energies, per V or Fe atom, are from rougher runs with fewer k-points, on the structure relaxed from parallel spins. Some spins of a parallel start turned over by themselves, so there is no relaxed parallel state to compare with. The list leaves out further states, from +102 up."]}}